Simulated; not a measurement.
{"series": "GaN with 20 X on cation sites, in a cell of 48 formula units, stress-free", "what_changes": "the element X", "about": "These values are gathered from the members' own records, and the series may have further members that aren't given here. A pair of members is compared in the methods that have both. The methods disagree on it if two put it in opposite orders, each by more than any stated margin, and it's otherwise too close to tell if one is within that margin. Signs are counted likewise. A percentage is null where the mean size is within the margin. Agreement between methods doesn't show that they're right.", "quantities": [{"quantity": "the rock salt phase's energy over the wurtzite phase's, in meV per formula unit", "methods_and_checks": ["DFT, from structures that the learned potential PET-MAD proposed. Each semilocal functional has its own relaxations, and any other method is a single point on those of r²SCAN+rVV10. Rock salt's cations are always quasi-random. The nearest checks against measurements follow, for r²SCAN+rVV10. The dopant's share past which rock salt is lower than wurtzite, against where it first appears in films: 33% off on 4 values (mark 25%). This missed our marks. It's 49% against 35 to 40% in AlScN, 37% against 58% in ZnMgO, and 19% against 30% in AlCrN."], "members": [{"member": "Sc", "r²SCAN+rVV10": 235.5, "r²SCAN": 292.0, "PBEsol": 217.3, "LDA": 201.4, "HSE06": 296.6}, {"member": "Y", "note": "Its own record lists a doubt. In r²SCAN, the rock salt phase distorted past our own limit of 0.40 Å rms.", "r²SCAN+rVV10": 289.2, "PBEsol": 269.4, "LDA": 265.3, "HSE06": 341.2}, {"member": "Gd", "note": "No value, as the rock salt phase distorted past our own limit of 0.40 Å rms."}, {"member": "La", "note": "No value, as the rock salt phase distorted past our own limit of 0.40 Å rms."}, {"member": "Lu", "r²SCAN+rVV10": 299.7, "r²SCAN": 349.5, "PBEsol": 284.5, "LDA": 281.6, "HSE06": 358.3}, {"member": "In", "note": "Its own record lists a doubt. In r²SCAN, the rock salt phase distorted past our own limit of 0.40 Å rms. In PBEsol, the rock salt phase distorted past our own limit of 0.40 Å rms.", "r²SCAN+rVV10": 660.2, "LDA": 670.0, "HSE06": 748.3}, {"member": "Er", "r²SCAN+rVV10": 300.7, "r²SCAN": 344.4, "PBEsol": 283.5, "LDA": 280.4, "HSE06": 358.8}], "agreement": {"margin": 2.0, "all methods": {"on_each_member's_sign": {"agree": 5, "disagree": 0}, "on_each_pair's_order": {"agree": 9, "disagree": 0, "too_close_to_tell": 1}}, "LDA against r²SCAN+rVV10": {"on_each_member's_sign": {"agree": 5, "disagree": 0}, "on_each_pair's_order": {"agree": 9, "disagree": 0, "too_close_to_tell": 1}, "mean_difference": -17.3, "mean_absolute_difference_as_percent_of_the_mean_size": 5.9, "mean_absolute_difference_in_changes_between_members_as_percent_of_their_mean_size": 10.9}, "HSE06 against r²SCAN+rVV10": {"on_each_member's_sign": {"agree": 5, "disagree": 0}, "on_each_pair's_order": {"agree": 9, "disagree": 0, "too_close_to_tell": 1}, "mean_difference": 63.6, "mean_absolute_difference_as_percent_of_the_mean_size": 17.8, "mean_absolute_difference_in_changes_between_members_as_percent_of_their_mean_size": 8.7}, "PBEsol against r²SCAN+rVV10": {"on_each_member's_sign": {"agree": 4, "disagree": 0}, "on_each_pair's_order": {"agree": 5, "disagree": 0, "too_close_to_tell": 1}, "mean_difference": -17.6, "mean_absolute_difference_as_percent_of_the_mean_size": 6.3, "mean_absolute_difference_in_changes_between_members_as_percent_of_their_mean_size": 7.2}, "r²SCAN against r²SCAN+rVV10": {"on_each_member's_sign": {"agree": 3, "disagree": 0}, "on_each_pair's_order": {"agree": 2, "disagree": 0, "too_close_to_tell": 1}, "mean_difference": 50.0, "mean_absolute_difference_as_percent_of_the_mean_size": 17.9, "mean_absolute_difference_in_changes_between_members_as_percent_of_their_mean_size": 19.6}}}, {"quantity": "the wurtzite phase's gap, in eV", "methods_and_checks": ["DFT, from structures that the learned potential PET-MAD proposed. Each semilocal functional has its own relaxations, and any other method is a single point on those of r²SCAN+rVV10. The gap counts a defect's level. The nearest checks against measurements follow. The HSE06 gap, against AlScN, AlBN, AlYN and ZnMgO films: 12% off on 13 values (mark 10%); the changes are 39% off; 7 of 8 go the right way. This missed our marks."], "members": [{"member": "Sc", "r²SCAN+rVV10": 3.02, "r²SCAN": 3.04, "PBEsol": 2.58, "LDA": 2.76, "HSE06": 3.82}, {"member": "Y", "r²SCAN+rVV10": 2.11, "r²SCAN": 2.13, "PBEsol": 1.72, "LDA": 1.84, "HSE06": 2.91}, {"member": "Gd", "r²SCAN+rVV10": 1.95, "r²SCAN": 1.96, "PBEsol": 1.55, "LDA": 1.67, "HSE06": 2.71}, {"member": "La", "note": "The wurtzite phase isn't kept in r²SCAN.", "r²SCAN+rVV10": 1.29, "PBEsol": 1.11, "LDA": 0.97, "HSE06": 2.04}, {"member": "Lu", "r²SCAN+rVV10": 2.4, "r²SCAN": 2.41, "PBEsol": 1.98, "LDA": 2.17, "HSE06": 3.2}, {"member": "In", "r²SCAN+rVV10": 1.09, "r²SCAN": 1.09, "PBEsol": 0.71, "LDA": 0.87, "HSE06": 1.88}, {"member": "Er", "r²SCAN+rVV10": 2.2, "r²SCAN": 2.22, "PBEsol": 1.78, "LDA": 1.94, "HSE06": 2.99}], "agreement": {"margin": 0.03, "all methods": {"on_each_member's_sign": {"agree": 7, "disagree": 0}, "on_each_pair's_order": {"agree": 21, "disagree": 0}}, "PBEsol against r²SCAN+rVV10": {"on_each_member's_sign": {"agree": 7, "disagree": 0}, "on_each_pair's_order": {"agree": 21, "disagree": 0}, "mean_difference": -0.376, "mean_absolute_difference_as_percent_of_the_mean_size": 18.7, "mean_absolute_difference_in_changes_between_members_as_percent_of_their_mean_size": 10.8}, "LDA against r²SCAN+rVV10": {"on_each_member's_sign": {"agree": 7, "disagree": 0}, "on_each_pair's_order": {"agree": 21, "disagree": 0}, "mean_difference": -0.263, "mean_absolute_difference_as_percent_of_the_mean_size": 13.1, "mean_absolute_difference_in_changes_between_members_as_percent_of_their_mean_size": 5.0}, "HSE06 against r²SCAN+rVV10": {"on_each_member's_sign": {"agree": 7, "disagree": 0}, "on_each_pair's_order": {"agree": 21, "disagree": 0}, "mean_difference": 0.784, "mean_absolute_difference_as_percent_of_the_mean_size": 39.0, "mean_absolute_difference_in_changes_between_members_as_percent_of_their_mean_size": 2.9}, "r²SCAN against r²SCAN+rVV10": {"on_each_member's_sign": {"agree": 6, "disagree": 0}, "on_each_pair's_order": {"agree": 15, "disagree": 0}, "mean_difference": 0.0133, "mean_absolute_difference_as_percent_of_the_mean_size": 0.6, "mean_absolute_difference_in_changes_between_members_as_percent_of_their_mean_size": 1.3}}}, {"quantity": "the barrier to uniform reversal by the layered hexagonal structure, in meV per formula unit", "methods_and_checks": ["DFT, from structures that the learned potential PET-MAD proposed. Each semilocal functional has its own relaxations, and any other method is a single point on those of r²SCAN+rVV10. A barrier is its top over the starting state, so it leaves out the larger climb from any lower structure on the way. Barriers have no measured values. The nearest checks against measurements follow, for r²SCAN+rVV10. The steepest slope of a uniform reversal's energy against its polarisation, in stress-free cells, against alloy films' coercive fields: 4.0 times as large on 9 values (mark 50%). This missed our marks. In clamped AlScN it's 6 times. Films switch by nuclei and moving walls. That slope's relative changes, against those of coercive fields: the changes are 39% off; 12 of 14 go the right way. This met our marks."], "members": [{"member": "Sc", "r²SCAN+rVV10": 135.2, "r²SCAN": 147.7, "PBEsol": 119.0, "LDA": 114.3, "HSE06": 145.5}, {"member": "Y", "r²SCAN+rVV10": 179.5, "r²SCAN": 184.6, "PBEsol": 160.5, "LDA": 165.8, "HSE06": 182.3}, {"member": "Gd", "r²SCAN+rVV10": 204.3, "r²SCAN": 204.7, "PBEsol": 186.3, "LDA": 194.7, "HSE06": 202.3}, {"member": "La", "note": "No value, as the reversed state stayed reversed, but distorted past our own limit of 0.40 Å rms."}, {"member": "Lu", "r²SCAN+rVV10": 177.1, "r²SCAN": 186.6, "PBEsol": 161.5, "LDA": 163.9, "HSE06": 185.2}, {"member": "In", "r²SCAN+rVV10": 397.8, "r²SCAN": 404.2, "PBEsol": 386.3, "LDA": 402.5, "HSE06": 409.9}, {"member": "Er", "r²SCAN+rVV10": 184.4, "r²SCAN": 191.6, "PBEsol": 166.3, "LDA": 170.6, "HSE06": 190.6}], "agreement": {"margin": 2.0, "all methods": {"on_each_member's_sign": {"agree": 6, "disagree": 0}, "on_each_pair's_order": {"agree": 14, "disagree": 1}}, "r²SCAN against r²SCAN+rVV10": {"on_each_member's_sign": {"agree": 6, "disagree": 0}, "on_each_pair's_order": {"agree": 14, "disagree": 0, "too_close_to_tell": 1}, "mean_difference": 6.85, "mean_absolute_difference_as_percent_of_the_mean_size": 3.2, "mean_absolute_difference_in_changes_between_members_as_percent_of_their_mean_size": 5.3}, "PBEsol against r²SCAN+rVV10": {"on_each_member's_sign": {"agree": 6, "disagree": 0}, "on_each_pair's_order": {"agree": 14, "disagree": 0, "too_close_to_tell": 1}, "mean_difference": -16.4, "mean_absolute_difference_as_percent_of_the_mean_size": 7.7, "mean_absolute_difference_in_changes_between_members_as_percent_of_their_mean_size": 3.3}, "LDA against r²SCAN+rVV10": {"on_each_member's_sign": {"agree": 6, "disagree": 0}, "on_each_pair's_order": {"agree": 14, "disagree": 0, "too_close_to_tell": 1}, "mean_difference": -11.1, "mean_absolute_difference_as_percent_of_the_mean_size": 5.9, "mean_absolute_difference_in_changes_between_members_as_percent_of_their_mean_size": 10.1}, "HSE06 against r²SCAN+rVV10": {"on_each_member's_sign": {"agree": 6, "disagree": 0}, "on_each_pair's_order": {"agree": 14, "disagree": 1}, "mean_difference": 6.25, "mean_absolute_difference_as_percent_of_the_mean_size": 3.2, "mean_absolute_difference_in_changes_between_members_as_percent_of_their_mean_size": 6.8}}}, {"quantity": "the barrier on the lowest free path found, in meV per formula unit", "methods_and_checks": ["DFT, from structures that the learned potential PET-MAD proposed. Each semilocal functional has its own relaxations, and any other method is a single point on those of r²SCAN+rVV10. A barrier is its top over the starting state, so it leaves out the larger climb from any lower structure on the way. On a free path the rows of atoms needn't reverse in step, so its barrier depends on the cell's size. The main method is r²SCAN+rVV10. The other methods have only the saddle that is highest in the main one. Barriers have no measured values. The nearest checks against measurements follow, for r²SCAN+rVV10. The steepest slope of a uniform reversal's energy against its polarisation, in stress-free cells, against alloy films' coercive fields: 4.0 times as large on 9 values (mark 50%). This missed our marks. In clamped AlScN it's 6 times. Films switch by nuclei and moving walls. That slope's relative changes, against those of coercive fields: the changes are 39% off; 12 of 14 go the right way. This met our marks."], "members": [{"member": "Sc", "note": "Its own record lists a doubt. ", "r²SCAN+rVV10": 73.9, "r²SCAN": 72.4, "PBEsol": 69.7, "LDA": 71.6, "HSE06": 71.9}, {"member": "Y", "r²SCAN+rVV10": 46.7, "r²SCAN": 43.2, "PBEsol": 43.1, "LDA": 46.2, "HSE06": 41.9}, {"member": "Gd", "r²SCAN+rVV10": 47.0, "r²SCAN": 42.3, "PBEsol": 43.2, "LDA": 47.2, "HSE06": 38.9}, {"member": "La", "note": "No value, for a reason that its own record gives."}, {"member": "Lu", "r²SCAN+rVV10": 68.1, "r²SCAN": 66.2, "PBEsol": 64.5, "LDA": 68.0, "HSE06": 62.8}, {"member": "In", "note": "Its own record lists a doubt. ", "r²SCAN+rVV10": 109.6, "r²SCAN": 102.4, "PBEsol": 101.8, "LDA": 109.5, "HSE06": 99.1}, {"member": "Er", "r²SCAN+rVV10": 55.7, "r²SCAN": 52.2, "PBEsol": 51.0, "LDA": 54.8, "HSE06": 49.0}], "agreement": {"margin": 2.0, "all methods": {"on_each_member's_sign": {"agree": 6, "disagree": 0}, "on_each_pair's_order": {"agree": 14, "disagree": 0, "too_close_to_tell": 1}}, "r²SCAN against r²SCAN+rVV10": {"on_each_member's_sign": {"agree": 6, "disagree": 0}, "on_each_pair's_order": {"agree": 14, "disagree": 0, "too_close_to_tell": 1}, "mean_difference": -3.72, "mean_absolute_difference_as_percent_of_the_mean_size": 5.6, "mean_absolute_difference_in_changes_between_members_as_percent_of_their_mean_size": 9.1}, "PBEsol against r²SCAN+rVV10": {"on_each_member's_sign": {"agree": 6, "disagree": 0}, "on_each_pair's_order": {"agree": 14, "disagree": 0, "too_close_to_tell": 1}, "mean_difference": -4.62, "mean_absolute_difference_as_percent_of_the_mean_size": 6.9, "mean_absolute_difference_in_changes_between_members_as_percent_of_their_mean_size": 6.1}, "LDA against r²SCAN+rVV10": {"on_each_member's_sign": {"agree": 6, "disagree": 0}, "on_each_pair's_order": {"agree": 14, "disagree": 0, "too_close_to_tell": 1}, "mean_difference": -0.617, "mean_absolute_difference_as_percent_of_the_mean_size": 1.0, "mean_absolute_difference_in_changes_between_members_as_percent_of_their_mean_size": 3.8}, "HSE06 against r²SCAN+rVV10": {"on_each_member's_sign": {"agree": 6, "disagree": 0}, "on_each_pair's_order": {"agree": 14, "disagree": 0, "too_close_to_tell": 1}, "mean_difference": -6.23, "mean_absolute_difference_as_percent_of_the_mean_size": 9.3, "mean_absolute_difference_in_changes_between_members_as_percent_of_their_mean_size": 13.2}}}, {"quantity": "the polarisation that reverses by the layered hexagonal structure, in μC/cm²", "methods_and_checks": ["DFT, from structures that the learned potential PET-MAD proposed. Each semilocal functional has its own relaxations, and any other method is a single point on those of r²SCAN+rVV10. The nearest checks against measurements follow, for r²SCAN+rVV10. The polarisation, against the remanent one of AlScN, AlBN, AlYN, AlGdN, GaScN and ZnMgO films: 7% off on 15 values (mark 10%); the changes are 37% off; 6 of 6 go the right way. This met our marks."], "members": [{"member": "Sc", "r²SCAN+rVV10": 111.4, "r²SCAN": 111.9, "PBEsol": 111.7, "LDA": 112.9}, {"member": "Y", "r²SCAN+rVV10": 99.4, "r²SCAN": 99.7, "PBEsol": 99.7, "LDA": 101.1}, {"member": "Gd", "r²SCAN+rVV10": 102.0, "r²SCAN": 101.8, "PBEsol": 102.0, "LDA": 103.8}, {"member": "La", "note": "No value, as the reversed state stayed reversed, but distorted past our own limit of 0.40 Å rms."}, {"member": "Lu", "r²SCAN+rVV10": 106.1, "r²SCAN": 106.4, "PBEsol": 106.6, "LDA": 108.4}, {"member": "In", "r²SCAN+rVV10": 121.8, "r²SCAN": 121.1, "PBEsol": 121.8, "LDA": 124.4}, {"member": "Er", "r²SCAN+rVV10": 102.5, "r²SCAN": 102.9, "PBEsol": 102.9, "LDA": 104.5}], "agreement": {"margin": 0.3, "all methods": {"on_each_member's_sign": {"agree": 6, "disagree": 0}, "on_each_pair's_order": {"agree": 15, "disagree": 0}}, "r²SCAN against r²SCAN+rVV10": {"on_each_member's_sign": {"agree": 6, "disagree": 0}, "on_each_pair's_order": {"agree": 15, "disagree": 0}, "mean_difference": 0.1, "mean_absolute_difference_as_percent_of_the_mean_size": 0.4, "mean_absolute_difference_in_changes_between_members_as_percent_of_their_mean_size": 5.4}, "PBEsol against r²SCAN+rVV10": {"on_each_member's_sign": {"agree": 6, "disagree": 0}, "on_each_pair's_order": {"agree": 15, "disagree": 0}, "mean_difference": 0.25, "mean_absolute_difference_as_percent_of_the_mean_size": 0.2, "mean_absolute_difference_in_changes_between_members_as_percent_of_their_mean_size": 2.6}, "LDA against r²SCAN+rVV10": {"on_each_member's_sign": {"agree": 6, "disagree": 0}, "on_each_pair's_order": {"agree": 15, "disagree": 0}, "mean_difference": 1.98, "mean_absolute_difference_as_percent_of_the_mean_size": 1.9, "mean_absolute_difference_in_changes_between_members_as_percent_of_their_mean_size": 5.2}}}]}